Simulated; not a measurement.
{"formula": "TmPO4", "space_group": "I4_1/amd", "property": "the optical frequencies, with the atoms that move in each", "method": {"name": "lattice dynamics at Γ, starting from the crystal as relaxed in r²SCANh", "program": "our DFT code", "run_in": "r²SCANh", "as_run": ["Our DFT code calculated the vibrations at Γ by perturbation theory in r²SCANh, for the relaxed crystal."], "in_general": "The harmonic frequencies at the zone centre of the primitive cell are calculated in the ground state's own method and magnetic order, for a metal or an insulator. They leave out the longitudinal shift, anharmonicity and the rest of the zone, so they can't show that a crystal is stable. Against 15 or more crystals' measurements, r²SCAN's and HSE06's highest frequency was typically 2 or 3% off, more if soft. Our DFT code gives the force constants, or VASP the forces on displaced atoms, from which our own scripts take them. The scripts impose the crystal's symmetry and the acoustic sum rule, and find the modes.", "caveats": ["Our PAW files hold the 4f electrons of Tm in the core, as those of a trivalent ion, so its 4f moments and levels are left out unless a method treats that shell by name."]}, "notes": ["Our DFT code calculated the vibrations at Γ by perturbation theory in r²SCANh, for the relaxed crystal."], "values": {"lowest_optical_vibration_at_Γ_in_cm⁻¹": 122, "highest_vibration_at_Γ_without_the_longitudinal_shift_in_cm⁻¹": 1087}, "structure": {"origin_choice": 2, "cell": {"a": 6.787, "c": 5.937}, "sites": [["Tm", "4a", 0, 0.75, 0.125], ["P", "4b", 0, 0.25, 0.375], ["O", "16h", 0, 0.0737, 0.213]], "relaxed_in": "r²SCANh", "starting_structure": "a measured one from the Crystallography Open Database"}, "notes_on_the_results": {"notes": ["Optical vibrations at Γ in cm⁻¹, each with the element that has the largest share of its kinetic energy: 122 (100% O), 136 (×2, 81% Tm), 143 (95% Tm), 190 (×2, 79% O), 206 (×2, 48% O), 245 (100% O), 268 (55% O), 305 (×2, 72% O), 318 (66% O), 332 (100% O), 347 (×2, 97% O), 427 (100% O), 492 (100% O), 521 (×2, 71% O), 569 (100% O), 586 (×2, 78% O), 642 (66% O), 668 (71% O), 1006 (100% O), 1011 (×2, 59% O), 1023 (100% O), 1044 (×2, 60% O), 1084 (55% O), 1087 (61% O). In a polar crystal these are the transverse frequencies.", "Each element's frequency in cm⁻¹, if one of its atoms moved in every primitive cell, all in step, with the other atoms held, as a root mean square over sites and directions: Tm 155, P 750 and O 611. The root mean square of all the frequencies at Γ, with the three acoustic ones as zero, is 589 cm⁻¹."]}, "run_times": {"this_calculation": ["Our DFT code, r²SCANh DFPT Γ-point phonons with their ground state (12 atoms, 4×4×4 k-mesh): 6.7 min on 16 vCPUs (AMD EPYC)."]}}